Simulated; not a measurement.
{"formula": "Y2Pt3ZnGa4", "space_group": "P-4m2", "property": "plasma frequency and Fermi velocity", "method": {"name": "r²SCAN", "program": "The DFT code and BoltzTraP2 26.3.1", "known_error": "In our tests on 28 metals, its plasma frequencies missed the measured ones by 13% in the median and were mostly too high, most of all in the magnets Fe and FeSn, at 1.7 and 2.6 times the measured."}, "notes": ["BoltzTraP2 interpolated the bands from 702 irreducible k-points. The sums over the Fermi surface are at 300 K, without spin–orbit coupling. The plasma frequency is Drude's, unscreened. All electrons are taken to have one mean free path λ, which isn't calculated. Correlations that make electrons heavier are left out."], "structure": {"cell": {"a": 4.138, "c": 10.701}, "sites": [["Y", "2g", 0, 0.5, 0.2528], ["Pt", "1a", 0, 0, 0], ["Pt", "2g", 0, 0.5, 0.6361], ["Zn", "1b", 0.5, 0.5, 0], ["Ga", "1c", 0.5, 0.5, 0.5], ["Ga", "1d", 0, 0, 0.5], ["Ga", "2g", 0, 0.5, 0.8645]], "relaxed_in": "r²SCAN", "starting_structure": "a calculated one from the Alexandria database"}, "values": {"plasma_frequency_eV": 5.05, "rms_fermi_velocity_1e5_m_per_s": 5.87, "resistivity_times_mean_free_path_1e-16_ohm_m2": 12.1, "lowest_plasma_frequency_eV": 2.92, "highest_plasma_frequency_eV": 5.83, "resistivity_times_mean_free_path_along_best_axis_1e-16_ohm_m2": 9.2, "resistivity_times_mean_free_path_along_worst_axis_1e-16_ohm_m2": 33.8}, "ground_state": {"method": "r²SCAN", "program": "dft", "energy_above_hull_meV_per_atom": 24, "magnetic_order": "none"}, "notes_on_the_results": {"notes": ["The plasma frequency is 5.83 eV in the ab plane and 2.92 along c, with a root mean square of 5.05. On their own k-mesh, these sums have 0.52 states per eV and atom at the Fermi level.", "The resistivity times λ is 9.20 × 10⁻¹⁶ Ω m² in the ab plane and 33.8 along c, with a harmonic mean of 12.1."]}, "run_times": {"this_property": ["r²SCAN single point with band energies (10 atoms, 256 k-points, bands at 50 k-points): 25 s on 4 vCPUs (AMD EPYC).", "r²SCAN single point with band energies, 6 runs (10 atoms, 256 k-points): from 17 s (bands at 276 k-points) to 34 s (bands at 702 k-points) on 16 vCPUs, summing to 2.8 min.", "BoltzTraP2, band interpolation and Boltzmann transport, 4 runs (10 atoms, 7 bands): from 6 s (50 irreducible k-points) to 12 s (702 irreducible k-points) on 4 vCPUs (AMD EPYC), summing to 33 s.", "Together these used 48 vCPU-minutes."]}}